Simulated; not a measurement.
{"step": "Ta(HCl)NCl3* → TaNCl3* + HCl*", "face": "ε-TaN(10-11)", "about": "Part of a network of reactions for the thermal atomic layer deposition of TaN on itself. The slab was cut from the crystal at rev-vdW-DF2's lattice (a = 5.210, c = 2.913 Å), and is 9.2 Å thick, with its lowest 58% of atoms held and N outermost. In rev-vdW-DF2 it had the lowest surface energy of 12 endings with the film's own formula, of 4 low-index faces that aren't polar, each in its smallest cell. In rev-vdW-DF2's tests of this slab with Cl, CO and an adatom, a finer k-mesh than the energies' moved an energy of adsorption by up to 0.02 eV (0.7%), a wider cell (where the site was the same) by 0.006 eV (0.3%), and more held layers by 0.03 eV (1.1%), where the percentages are of those energies' mean size. Vibrations are taken on a rigid slab, so by the reduced mass the stretch of a bond to one of its N, other than H's, can be a quarter or more too low. The film is taken to be this form of the crystal, though it may grow in another, or be amorphous.", "method": "Plane-wave PAW DFT in our DFT code. rev-vdW-DF2 made the structures and vibrations, from starts that learned potentials proposed, and r²SCAN+rVV10, optB88-vdW and RPBE are single points on those structures. optB88-vdW is close kin to rev-vdW-DF2, so their agreement shows little, and RPBE has no dispersion, so it binds large fragments too weakly. A star marks what is adsorbed. Each fragment is alone in its cell on a clean face, where a film that grows is crowded and rough. Energies are electronic, with no zero-point energy unless they say so. The slab is Ta48N48, with its lowest 56 atoms held, in a cell of 1.12 nm² by 27.5 Å, with a dipole correction. Its k-mesh is 2×2 shifted for structures and 3×3 shifted for energies, which are extrapolated from a Gaussian smearing of 0.2 eV. Each energy had a search for lower electronic states. rev-vdW-DF2's also tested for a magnet, and the other methods have spin only where it found one. Wavenumbers are with the slab held still, so by the reduced mass the stretch of a bond to one of its atoms is too low, by up to about half where that atom is much the lighter. Reactants and products are each at their lowest found, and apart, from runs that aren't among those timed here. Atoms count as bonded within 1.22 times the sum of their covalent radii plus 0.1 Å, and hollows of different stacking aren't told apart.", "search": "The learned potential PET-MAD began 18 scans and 40 guesses with the bonds half made, and refined the lowest, which it also tried at 24 other places. Another learned potential climbed from 32 copies of the lowest tops. A second search began from a low pose of Ta(HCl)NCl3* that DFT had relaxed. DFT tried 4 of the lowest paths, and a lower one may exist. Moves between sites and conformers are taken to be faster than the step. One calculator jumped between all these structures, which is the likely cause of any warning on its trajectory's energy.", "known_errors": ["Against 15 barriers of small molecules on Ru, Rh, Ir and NiAl, derived from measurements (three are those of functionals that match molecular beams, one of them RPBE), the mean absolute error was 0.41 eV (46% of the mean size) in rev-vdW-DF2, 0.50 (55%) in r²SCAN+rVV10, 0.35 (39%) in optB88-vdW and 0.16 (18%) in RPBE. On average rev-vdW-DF2 put the 7 from the gas 0.56 eV (77%) too low, the 5 splittings on the surface 0.29 eV (31%) too low and the 3 recombinations 0.28 eV (22%) too high. In rev-vdW-DF2, 29 differences between them of over 0.2 eV (0.87 on average) were 58% off, and 86% had the right sign. So rev-vdW-DF2 missed our pass mark (0.2 eV and 25%, with differences under 50% off and 85% right in sign). RPBE met it. Trends between faces are barely tested. No measured case had a halogen, a precursor or a large ligand, or was on Mo or a silicide.", "In all 26 whole reactions that were checked against tabulated enthalpies (of metal halides, carbonyls and RuO₄), all four methods put the way from the gaseous precursor to the film too far uphill, by a mean 1.6 to 1.9 eV a molecule (47% to 57% of the mean size). Their spread doesn't show this error, and how it's shared among the steps is unknown.", "A random 162 steps were searched again on PET-MAD alone, about three times as hard and from another seed. In rev-vdW-DF2 its top was over 0.1 eV lower (about 14% of a typical barrier) in 24, and that much higher in 11. Only 10 of the lower ones were converged saddles that lead to the products, and those were at most 0.5 eV lower.", "As a test of the program alone, VASP made r²SCAN+rVV10 single points on the same structures for 1099 steps of smaller fragments without spin. Its barriers differed from our DFT code's by a mean 0.004 eV (0.6% of their mean size), and by at most 0.03."], "outcome": "The top is a saddle that was converged on DFT's forces, with a negative curvature along its mode. DFT relaxations from its two sides gave the structures before and after it. Those could stop at 0.05 eV/Å, so either may be a shelf and no true minimum.", "top_above_the_reactants_eV": {"rev-vdW-DF2": 0.14, "r²SCAN+rVV10": 0.16, "optB88-vdW": 0.12, "RPBE": -0.05, "range": "0.21 eV, 179% of their mean size (0.04 eV without RPBE)"}, "rates": {"about": "By transition-state theory, at kT/h over the highest in free energy of the top and the two sides, with no tunnelling, diffusion or count of equivalent paths. Where two fragments meet, a constant is per site, and is to be multiplied by both coverages. The adsorbate's atoms vibrate harmonically on a rigid slab, with imaginary modes and those under 50 cm⁻¹ raised to that, which understates the entropy of what is loosely bound.", "°C": [200, 300, 400], "forward": {"rev-vdW-DF2_zero_point_change_to_the_top_eV": 0.0, "rev-vdW-DF2_prefactor_over_the_top_at_300_°C_per_s": "1.4e+13", "log10_rate_constant_per_s": {"rev-vdW-DF2": [11.6, 11.9, 12.2], "r²SCAN+rVV10": [11.4, 11.7, 12.0], "optB88-vdW": [11.8, 12.1, 12.3], "RPBE": [13.0, 13.1, 13.1], "range": [1.6, 1.4, 1.1], "range_without_RPBE": [0.4, 0.4, 0.3]}}}, "in_rev-vdW-DF2": {"apart": {"Ta(HCl)NCl3*": "Ta to 1 N and 2 Ta; Cl to 1 Ta (×2); N to 2 Ta", "TaNCl3*": "Ta to 1 N and 2 Ta; Cl to 1 Ta (×2); N to 2 Ta"}, "along_the_path": {"before": {"eV_against_the_top_on_the_structures_mesh": -0.13, "parting_Ta1–Cl2_Å": 2.69, "bonded": "Ta to 1 N and 2 Ta; Cl to 1 Ta (×2); N to 2 Ta"}, "top": {"eV_against_the_top_on_the_structures_mesh": 0.0, "parting_Ta1–Cl2_Å": 3.38, "bonded": "Ta to 1 N and 3 Ta; Cl to 1 Ta (×2); N to 2 Ta"}, "after": {"eV_against_the_top_on_the_structures_mesh": -0.61, "parting_Ta1–Cl2_Å": 4.12, "bonded": "Ta to 1 N and 2 Ta; Cl to 1 Ta (×2); N to 2 Ta"}}, "at_the_top": {"bonds_to_the_slab_Å": {"Ta1–N(s)": [2.04], "Ta1–Ta(s)": [2.9, 2.94, 3.66], "Cl4–Ta(s)": [2.58], "Cl5–Ta(s)": [2.49], "N7–Ta(s)": [2.05, 2.17]}, "own_bonds_Å": {"Cl2–H3": 1.3, "Ta1–Cl4": 2.49, "Ta1–Cl5": 2.62, "Ta1–Cl6": 2.37, "Ta1–N7": 1.88}, "bader_charge_e": -1.21, "bader_charges_e": {"Ta1": 2.06, "Cl2": -0.31, "H3": 0.31, "Cl4": -0.61, "Cl5": -0.63, "Cl6": -0.61, "N7": -1.43}, "work_function_eV": {"clean": 4.28, "with_it": 4.68}, "d_band_centre_of_the_bonded_atoms_when_clean_eV": 0.9, "largest_move_of_a_slab_atom_Å": 0.14, "wavenumbers_cm-1": "36i 35 44 51 70 89 124 141 152 162 168 200 223 264 273 283 333 373 456 817 2714", "structure_Å": "Ta1 0.00 0.00 1.51; Cl2 -0.40 2.18 4.06; H3 0.79 1.66 4.18; Cl4 -2.42 0.50 1.80; Cl5 -0.99 -2.39 1.93; Cl6 1.80 -0.24 3.04; N7 0.09 1.63 0.59; Ta(s) 0.63 0.62 -1.25; Ta(s) -2.83 0.54 -0.75; Ta(s) -0.65 -2.04 -0.50; N(s) 1.08 -1.01 0.11; Ta(s) -0.61 3.22 -0.49"}}, "notes": ["HCl* has no energy, as it relaxed to Cl* + H*.", "In RPBE the top lies below the reactants or the products, so the barrier is only the rise to the higher of those."], "run_times": ["a search for a fragment's poses with the learned potential PET-MAD (103 atoms): 1,890 s on 16 vCPUs (Intel Xeon).", "a search for a step's saddles with the learned potential PET-MAD, 2 runs (103 atoms): 1,301 to 1,966 s each on 16 vCPUs (AMD EPYC).", "rev-vdW-DF2 search for a saddle and its ends in our DFT code, with the learned potential PET-MAD choosing the steps, 3 runs (103 atoms): 1,195 to 2,371 s each on 16 vCPUs (AMD EPYC, Intel Xeon).", "rev-vdW-DF2 relaxation of a slab in our DFT code (96 atoms): 72 s on 16 vCPUs (AMD EPYC).", "rev-vdW-DF2 single point on a slab in our DFT code, with a search for lower electronic states, 3 runs (96 to 103 atoms): 88 to 1,238 s each on 16 vCPUs (AMD EPYC, Intel Xeon).", "r²SCAN+rVV10 single point on a slab in our DFT code, with a search for lower electronic states, 2 runs (96 to 103 atoms): 280 to 808 s each on 16 vCPUs (AMD EPYC, Intel Xeon).", "optB88-vdW single point on a slab in our DFT code, with a search for lower electronic states, 2 runs (96 to 103 atoms): 127 to 213 s each on 16 vCPUs (Intel Xeon).", "RPBE single point on a slab in our DFT code, with a search for lower electronic states, 2 runs (96 to 103 atoms): 103 to 124 s each on 16 vCPUs (AMD EPYC, Intel Xeon).", "searches for saddles and their ends with a learned potential, and not DFT (103 atoms): 37 s on one shared H100.", "rev-vdW-DF2 force constants of an adsorbate by finite differences in our DFT code, 2 runs (103 atoms): 716 to 829 s each on 16 vCPUs (AMD EPYC, Intel Xeon)."]}